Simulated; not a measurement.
{"formula": "(H3O)LiSO4", "space_group": "Pna2_1", "property": "Seebeck coefficient against doping and temperature", "of": {"carriers": "electrons"}, "method": {"name": "Boltzmann equation at a constant relaxation time, on r²SCAN's bands with spin–orbit coupling", "program": "The DFT code and BoltzTraP2 26.3.1", "known_error": "In our only tests with gaps over 1 eV in r²SCAN, on three oxides and TiCoSb, whose gaps reach 2.2 eV, it fell short of all 14 measured coefficients, typically by a third. Our checks add no k-points between the lines that a note describes, so a value can occasionally be off by several times what they show, above all where many bands cross near an edge, as in a supercell."}, "notes": ["Each mass is that of one parabolic band with as many electrons and the same conductivity or Seebeck coefficient.", "The values without an axis are for grains of all orientations side by side.", "While one sign of carrier conducts, the coefficient depends on how the relaxation time changes with energy, and not on its length. The second set of values has scattering in proportion to the density of states, which in doped crystals missed measurements by more, nearly always falling short, and sometimes had the wrong sign.", "The highest power factor is sought among the dopings of 10¹⁷ to 10²¹ per cm³ that give the coefficient the carriers' own sign, and leave the Fermi level within 0.5 eV of the gap.", "Doping only moves the Fermi level in the static crystal's bands, which is crude at 10²¹ per cm³. Phonon drag and polarons are left out, and whether the crystal can be so doped or so heated isn't calculated.", "The remaining notes are on the crystal's structure and ground state.", "The gap in r²SCAN is typically 20 to 30% too narrow, by our tests."], "structure": {"cell": {"a": 8.425, "b": 8.345, "c": 5.622}, "sites": [["Li", "4a", 0.1989, 0.0825, 0], ["H", "4a", 0.01, 0.1793, 0.4846], ["H", "4a", 0.0926, 0.6471, 0.923], ["H", "4a", 0.1003, 0.3388, 0.3594], ["S", "4a", 0.1891, 0.9361, 0.5024], ["O", "4a", 0.0133, 0.2995, 0.4678], ["O", "4a", 0.0221, 0.9887, 0.5301], ["O", "4a", 0.1984, 0.7753, 0.4032], ["O", "4a", 0.2319, 0.554, 0.8396], ["O", "4a", 0.2322, 0.4427, 0.2392]], "relaxed_in": "r²SCAN", "starting_structure": "a calculated one from the Materials Cloud three-dimensional crystals database, as copied in the data set Massive Atomic Diversity"}, "values": {"net_doping_per_cm3": [1e+18, 1e+19, 1e+20, 1e+21], "seebeck_coefficient_microvolt_per_K": {"300 K": [-424, -232, -79, null], "600 K": [-515, -319, -140, null], "900 K": [-568, -371, -184, null]}, "seebeck_coefficient_with_scattering_by_density_of_states_microvolt_per_K": {"300 K": [-380, -191, -54, null], "600 K": [-469, -274, -103, null], "900 K": [-520, -324, -142, null]}, "seebeck_coefficient_by_axis_microvolt_per_K": {"a": {"300 K": [null, null, -78, null], "600 K": [-514, -318, -140, null], "900 K": [-568, -371, -184, null]}, "b": {"300 K": [-424, -232, -80, null], "600 K": [-515, -319, -140, null], "900 K": [-568, -371, -184, null]}, "c": {"300 K": [null, null, -79, null], "600 K": [-515, -318, -140, null], "900 K": [-568, -371, -184, null]}}, "conductivity_over_relaxation_time_1e18_per_ohm_m_s": {"300 K": [null, null, 4.6, null], "600 K": [0.047, 0.46, 4.6, null], "900 K": [0.046, 0.46, 4.5, null]}, "conductivity_over_relaxation_time_by_axis_1e18_per_ohm_m_s": {"a": {"300 K": [null, null, 4.7, null], "600 K": [0.047, 0.47, 4.6, null], "900 K": [0.046, 0.46, 4.5, null]}, "b": {"300 K": [0.048, 0.48, 4.7, null], "600 K": [0.047, 0.47, 4.7, null], "900 K": [0.047, 0.46, 4.6, null]}, "c": {"300 K": [null, null, 4.5, null], "600 K": [0.045, 0.45, 4.4, null], "900 K": [0.044, 0.44, 4.3, null]}}, "fermi_level_above_the_conduction_band_bottom_eV": {"300 K": [-0.06, 0.0, 0.13, null], "600 K": [-0.18, -0.06, 0.11, null], "900 K": [-0.32, -0.14, 0.08, null]}, "conductivity_mass_in_electron_masses": {"300 K": [null, null, 0.61, null], "600 K": [0.61, 0.61, 0.62, null], "900 K": [0.62, 0.62, 0.63, null]}, "seebeck_mass_in_electron_masses": {"300 K": [0.58, 0.59, 0.59, null], "600 K": [0.59, 0.59, 0.59, null], "900 K": [0.59, 0.6, 0.6, null]}, "highest_power_factor_over_relaxation_time_1e10_W_per_m_K2_s": {"300 K": null, "600 K": 8.9, "900 K": 16}, "doping_at_that_power_factor_per_cm3": {"300 K": null, "600 K": 1e+20, "900 K": 2e+20}, "seebeck_coefficient_at_that_power_factor_microvolt_per_K": {"300 K": null, "600 K": -132, "900 K": -133}, "gap_of_these_bands_eV": 6.46}, "ground_state": {"method": "r²SCAN", "program": "dft", "energy_above_hull_meV_per_atom": 10, "magnetic_order": "none"}, "notes_on_the_results": {"notes": ["The bands have a gap of 6.46 eV, against a gap of 6.46 eV without spin–orbit coupling.", "Within 0.3 eV of their bottom, the conduction bands have minima at Γ (one valley).", "The sums count the calculated bands' states within 1.2 eV of the band edges, with BoltzTraP2's limit on the Fermi function's argument (fd._FD_XMAX) set to 60. For the second set, our script finds the mean squared velocity at each energy in bins of 0.005 meV, on up to eight randomly shifted k-meshes.", "BoltzTraP2 interpolated the bands from 223 k-points that symmetry leaves distinct, and misses further points near the edges by about 1 meV. The crystal's lattice planes lie up to 8.4 Å apart, so each k-point near a band edge was put on a line of 12 across the zone, at right angles to those planes. As a check, the sums were repeated with lines of half as many, and with a Fourier series that is smoother from one line to the next, each time with other random shifts. That changes the given tables of Seebeck coefficients and conductivities by 5% or less, with a coefficient's size taken as at least 86 μV/K and at most 500. Any that it changes by over 5%, or doesn't give, is null, as is an axis's coefficient wherever its conductivity is. So is any mass or power factor that rests on one, or itself changes by over 10%, or whose best doping isn't settled.", "A Seebeck coefficient is also null where the Fermi level would lie over 0.5 eV beyond the gap, which wasn't calculated."]}, "run_times": {"this_property": ["r²SCAN+SOC single point with band energies, 3 runs (40 atoms, 24 k-points): from 19 s (bands at 4 k-points) to 59 s (bands at 57 k-points) on 16 vCPUs (AMD EPYC), summing to 2.0 min.", "r²SCAN+SOC single point with band energies (40 atoms, 24 k-points, bands at 162 k-points): 9.6 min on 16 vCPUs (Intel Xeon).", "BoltzTraP2, band interpolation and Boltzmann transport, 3 runs (40 atoms, 28 bands): from 35 s (223 irreducible k-points) to 68 s (126 irreducible k-points) on 4 vCPUs, summing to 2.9 min.", "BoltzTraP2, band interpolation and search for valleys (40 atoms, 28 bands, 67 irreducible k-points): 3 s on 4 vCPUs (Intel Xeon).", "Together these used 3.3 vCPU-hours."]}}